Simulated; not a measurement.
{"step": "CoI* → Co* + I*", "face": "CoSi₂(110)", "about": "Part of a network of reactions for the thermal atomic layer deposition of CoSi2 on itself. The slab was cut from the crystal at rev-vdW-DF2's lattice (a = 5.349 Å), and is 7.6 Å thick, with its lowest 60% of atoms held and Co and Si outermost. In rev-vdW-DF2 its surface energy is 16% above that of the lowest face that was tried, (111), at chemical potentials midway between those of the film's equilibria with its two neighbouring solids. In rev-vdW-DF2's tests of this slab with Cl, CO and an adatom, a finer k-mesh than the energies' moved an energy of adsorption by up to 0.03 eV (1.8%), a wider cell (where the site was the same) by 0.02 eV (1.3%), and more held layers by 0.03 eV (1.8%), where the percentages are of those energies' mean size.", "method": "Plane-wave PAW DFT in our DFT code. rev-vdW-DF2 made the structures and vibrations, from starts that learned potentials proposed, and r²SCAN+rVV10, optB88-vdW and RPBE are single points on those structures. optB88-vdW is close kin to rev-vdW-DF2, so their agreement shows little, and RPBE has no dispersion, so it binds large fragments too weakly. A star marks what is adsorbed. Each fragment is alone in its cell on a clean face, where a film that grows is crowded and rough. Energies are electronic, with no zero-point energy unless they say so. The slab is Co30Si60, with its lowest 54 atoms held, in a cell of 1.21 nm² by 22.5 Å, with a dipole correction. Its k-mesh is 2×2 shifted for structures and 3×3 shifted for energies, which are extrapolated from a Gaussian smearing of 0.2 eV. Each energy had a search for lower electronic states. rev-vdW-DF2's also tested for a magnet, and the other methods have spin only where it found one. Wavenumbers are with the slab held still, so by the reduced mass the stretch of a bond to one of its atoms is too low, by up to about half where that atom is much the lighter. Reactants and products are each at their lowest found, and apart, from runs that aren't among those timed here. Atoms count as bonded within 1.22 times the sum of their covalent radii plus 0.1 Å, and hollows of different stacking aren't told apart.", "search": "The learned potential PET-MAD began 18 scans and 40 guesses with the bonds half made, and refined the lowest, which it also tried at 24 other places. Another learned potential climbed from 32 copies of the lowest tops. DFT tried 2 of the lowest paths, and a lower one may exist. Moves between sites and conformers are taken to be faster than the step. One calculator jumped between all these structures, which is the likely cause of any warning on its trajectory's energy.", "known_errors": ["Against 15 barriers of small molecules on Ru, Rh, Ir and NiAl, derived from measurements (three are those of functionals that match molecular beams, one of them RPBE), the mean absolute error was 0.41 eV (46% of the mean size) in rev-vdW-DF2, 0.50 (55%) in r²SCAN+rVV10, 0.35 (39%) in optB88-vdW and 0.16 (18%) in RPBE. On average rev-vdW-DF2 put the 7 from the gas 0.56 eV (77%) too low, the 5 splittings on the surface 0.29 eV (31%) too low and the 3 recombinations 0.28 eV (22%) too high. In rev-vdW-DF2, 29 differences between them of over 0.2 eV (0.87 on average) were 58% off, and 86% had the right sign. So rev-vdW-DF2 missed our pass mark (0.2 eV and 25%, with differences under 50% off and 85% right in sign). RPBE met it. Trends between faces are barely tested. No measured case had a halogen, a precursor or a large ligand, or was on Mo or a silicide.", "In all 26 whole reactions that were checked against tabulated enthalpies (of metal halides, carbonyls and RuO₄), all four methods put the way from the gaseous precursor to the film too far uphill, by a mean 1.6 to 1.9 eV a molecule (47% to 57% of the mean size). Their spread doesn't show this error, and how it's shared among the steps is unknown.", "A random 162 steps were searched again on PET-MAD alone, about three times as hard and from another seed. In rev-vdW-DF2 its top was over 0.1 eV lower (about 14% of a typical barrier) in 24, and that much higher in 11. Only 10 of the lower ones were converged saddles that lead to the products, and those were at most 0.5 eV lower.", "As a test of the program alone, VASP made r²SCAN+rVV10 single points on the same structures for 1099 steps of smaller fragments without spin. Its barriers differed from our DFT code's by a mean 0.004 eV (0.6% of their mean size), and by at most 0.03."], "outcome": "The top is a saddle that was converged on DFT's forces, with a negative curvature along its mode. DFT relaxations from its two sides gave the structures before and after it. Those could stop at 0.05 eV/Å, so either may be a shelf and no true minimum.", "top_above_the_reactants_eV": {"rev-vdW-DF2": 0.27, "r²SCAN+rVV10": 0.36, "optB88-vdW": 0.21, "RPBE": 0.23, "range": "0.15 eV, 56% of their mean size (0.15 eV without RPBE)"}, "reaction_energy_eV": {"rev-vdW-DF2": -0.2, "r²SCAN+rVV10": -0.27, "optB88-vdW": -0.22, "RPBE": -0.2, "range": "0.07 eV, 31% of their mean size (0.07 eV without RPBE)", "signs": "agree"}, "rates": {"about": "By transition-state theory, at kT/h over the highest in free energy of the top and the two sides, with no tunnelling, diffusion or count of equivalent paths. Where two fragments meet, a constant is per site, and is to be multiplied by both coverages. The adsorbate's atoms vibrate harmonically on a rigid slab, with imaginary modes and those under 50 cm⁻¹ raised to that, which understates the entropy of what is loosely bound.", "°C": [200, 300, 400], "forward": {"rev-vdW-DF2_zero_point_change_to_the_top_eV": 0.0, "rev-vdW-DF2_prefactor_over_the_top_at_300_°C_per_s": "1.1e+12", "log10_rate_constant_per_s": {"rev-vdW-DF2": [9.2, 9.7, 10.0], "r²SCAN+rVV10": [8.3, 8.9, 9.4], "optB88-vdW": [9.8, 10.2, 10.5], "RPBE": [9.6, 10.0, 10.3], "range": [1.5, 1.3, 1.1], "range_without_RPBE": [1.5, 1.3, 1.1]}}, "backward": {"rev-vdW-DF2_zero_point_change_to_the_top_eV": 0.0, "rev-vdW-DF2_prefactor_over_the_top_at_300_°C_per_s": "1.5e+12", "log10_rate_constant_per_s": {"rev-vdW-DF2": [7.2, 8.1, 8.7], "r²SCAN+rVV10": [5.5, 6.7, 7.5], "optB88-vdW": [7.7, 8.5, 9.0], "RPBE": [7.7, 8.5, 9.0], "range": [2.2, 1.8, 1.5], "range_without_RPBE": [2.2, 1.8, 1.5]}}}, "in_rev-vdW-DF2": {"apart": {"CoI*": "Co to 4 Co and 6 Si; I to 1 Co", "Co*": "Co to 4 Co and 6 Si", "I*": "I to 1 Co and 1 Si"}, "along_the_path": {"before": {"eV_against_the_top_on_the_structures_mesh": -0.27, "parting_Co1–I2_Å": 2.65, "bonded": "Co to 4 Co and 6 Si; I to 1 Co"}, "top": {"eV_against_the_top_on_the_structures_mesh": 0.0, "parting_Co1–I2_Å": 3.72, "bonded": "Co to 4 Co and 6 Si; I to 1 Co"}, "after": {"eV_against_the_top_on_the_structures_mesh": -0.31, "parting_Co1–I2_Å": 4.75, "bonded": "Co to 4 Co and 6 Si; I to 1 Co and 1 Si"}}, "at_the_top": {"bonds_to_the_slab_Å": {"Co1–Si(s)": [2.32, 2.33, 2.36, 2.36, 2.39, 2.39], "Co1–Co(s)": [2.6, 2.6, 2.62, 2.68], "I2–Co(s)": [2.58]}, "bader_charge_e": -0.54, "bader_charges_e": {"Co1": -0.23, "I2": -0.31}, "work_function_eV": {"clean": 5.09, "with_it": 5.42}, "d_band_centre_of_the_bonded_atoms_when_clean_eV": -1.32, "largest_move_of_a_slab_atom_Å": 0.12, "wavenumbers_cm-1": "21i 15 115 200 204 221", "structure_Å": "Co1 0.00 0.00 -0.07; I2 2.37 0.85 2.66; Co(s) 0.65 -1.75 -1.88; Co(s) -0.59 1.77 -1.88; Si(s) 1.36 0.48 -1.90; Si(s) -1.29 -0.45 -1.94; Co(s) -2.47 -0.86 -0.01; Co(s) 2.52 0.89 0.09; Si(s) -0.63 -2.27 0.07; Si(s) -1.91 1.39 0.07; Si(s) 1.95 -1.38 0.03; Si(s) 0.65 2.30 0.03"}}, "run_times": ["a search for a fragment's poses with the learned potential PET-MAD (92 atoms): 300 s on 16 vCPUs (Intel Xeon).", "a search for a step's saddles with the learned potential PET-MAD (92 atoms): 1,095 s on 16 vCPUs (Intel Xeon).", "rev-vdW-DF2 search for a saddle and its ends in our DFT code, with the learned potential PET-MAD choosing the steps (92 atoms): 1,043 s on 16 vCPUs (Intel Xeon).", "rev-vdW-DF2 relaxation of a slab in our DFT code (90 atoms): 25 s on 16 vCPUs (AMD EPYC).", "rev-vdW-DF2 single point on a slab in our DFT code, with a search for lower electronic states, 3 runs (90 to 92 atoms): 28 to 336 s each on 16 vCPUs (AMD EPYC).", "r²SCAN+rVV10 single point on a slab in our DFT code, with a search for lower electronic states, 2 runs (90 to 92 atoms): 115 to 234 s each on 16 vCPUs (AMD EPYC, Intel Xeon).", "optB88-vdW single point on a slab in our DFT code, with a search for lower electronic states, 2 runs (90 to 92 atoms): 46 s each on 16 vCPUs (AMD EPYC, Intel Xeon).", "RPBE single point on a slab in our DFT code, with a search for lower electronic states, 2 runs (90 to 92 atoms): 50 to 89 s each on 16 vCPUs (Intel Xeon).", "searches for saddles and their ends with a learned potential, and not DFT (92 atoms): 44 s on one shared H100.", "rev-vdW-DF2 force constants of an adsorbate by finite differences in our DFT code (92 atoms): 121 s on 16 vCPUs (AMD EPYC)."]}